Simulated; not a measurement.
{"material": "amorphous SiO₂/largely crystalline HfO₂ with an oxide layer of 75% Pb and 25% Sc", "family": "dipole layers between amorphous silica and largely crystalline hafnia", "design": {"dopant": "Sc", "codopant": "Pb", "share": 75}, "added_cations_1e14_per_cm2": {"Pb": 5.44, "Sc": 1.81}, "method": "Learned potentials made this structure. NEP89 quenched the two films, and PET-MAD relaxed them, and then, with every mass set to 25 u, melted the middle of the stack at 5000 K, held it at 3200 K for 4.5 ps, cooled it to 1400 K in 9 ps and then to 100 K, and relaxed it. r²SCAN at 500 eV (PAW, Γ point, dipole correction) then relaxed it for up to 12 steps, towards 0.12 eV/Å. Atoms tagged 0 stayed where the potentials put them, and those tagged 2 moved as one body. The undoped stacks' and crystalline oxides' values were calculated beforehand in the DFT code, with the same PAW files. A threshold shift is the vacuum step of a blank, which is the same stack with a layer of HfO₂, less this stack's.", "check_against_measurements": "This method missed its check: for six elements, differences between mean shifts were 0.32 V off, where 0.25 was allowed and predicting no change gives 0.44. That supports a large change's direction, and not its size. The other quantities are unchecked. No measured shift was compared for Pb. Measured with Sc alone, in other stacks: −0.05 V for a whole film of its oxide, with fixed charge taken out (Adachi et al., ECS Transactions 11(4), 157, 2007).", "limits": "There is no silicon channel, gate metal or fixed charge, and the layer was put at the interface by hand. The potentials have no explicit long-range electrostatics. PET-MAD's energies favour large dipoles more than r²SCAN's do, so it probably exaggerates differences between layers. The slab's free faces can set its gap. The melt's height is fixed by an assumed volume for each oxide, which the added thickness mostly repeats.", "note": "This is one small glass. Its step scatters from glass to glass by 0.6 to 1.2 V, depending on the layer, so only the mean of many is a prediction. A state's shares are as the DFT code divides it among the atoms, and another division would give other shares.", "zero_of_the_shifts": "The blank only adds HfO₂ to HfO₂, which should shift nothing, yet its vacuum step lies 0.26 ± 0.05 V from that of the stack with no layer, for an unknown cause. So the zero of these shifts is unsure by about that much, and those from the blank were mostly more negative than the measured ones.", "threshold_shift_of_all_cells_V": {"mean": -0.781, "standard_error": 0.069, "cells": 127, "mean_from_the_stack_with_no_layer": -0.507}, "r2SCAN": {"vacuum_step_hafnia_less_silica_eV": -0.932, "slab_gap_eV": 3.738, "highest_filled_state_shares": {"O": 0.73, "Si": 0.01, "Hf": 0.02, "Pb": 0.23, "Sc": 0.01}, "lowest_empty_state_shares": {"O": 0.37, "Si": 0.01, "Hf": 0.02, "Pb": 0.59, "Sc": 0.01}, "threshold_shift_V": -0.695, "largest_force_left_eV_per_angstrom": 0.178, "dopants": {"Pb": {"effective_coordination_number": 2.81, "oxygen_bond_angstrom": 2.277, "share_of_its_oxygens_on_Si": 0.62, "share_of_its_oxygens_on_Hf": 0.38}, "Sc": {"effective_coordination_number": 4.46, "oxygen_bond_angstrom": 2.048, "share_of_its_oxygens_on_Si": 0.78, "share_of_its_oxygens_on_Hf": 0.33}}, "Si_O_Si_bridges": 40, "oxygens_on_one_Si": 16, "O_O_bonds": 0}, "structure_from_the_learned_potentials": {"cell_angstrom": [10.5, 10.5, 30.0], "elements": "O O O Si O Si Si Si O O O O O O Si O Si Si O O O O O O Si O Si O O Si Si Si O Si O O O Si Si O O O O O O O O Si O O O Si O Si O O O O O O Si O Si O Si O Si O Si O Si O O O O O O O Hf O O O O O O Hf Hf Hf O Hf O Hf O O Hf O O O O O O O O O O Hf O O Hf O O O O Hf O Hf Hf O O O O Hf O Hf O O Hf O O O Hf Hf O O Hf Hf Hf Hf O Hf Hf O O Hf O O O Pb Pb Pb O Pb O Pb Sc O Pb O Sc O O", "tags": "10100011111111100111100011000101010111110011101110101110000000100111000011211211212212221111122212121121122211221111222221211221111121222221222111111111111111111", "positions_angstrom": [[4.62, 8.622, 12.635], [4.009, 0.845, 6.045], [0.362, 5.95, 15.688], [4.506, 9.771, 6.16], [3.148, 3.468, 6.513], [2.521, 4.906, 7.109], [3.128, 5.125, 10.087], [8.158, 1.987, 9.889], [5.185, 0.669, 12.306], [9.966, 5.62, 10.725], [9.321, 7.925, 14.756], [9.64, 9.836, 12.669], [2.097, 6.222, 10.584], [3.454, 2.403, 13.157], [4.978, 2.286, 12.473], [4.399, 2.02, 8.405], [7.486, 9.611, 6.352], [5.374, 2.861, 9.393], [2.09, 1.935, 15.412], [4.949, 2.894, 10.967], [7.135, 9.413, 12.262], [7.993, 0.663, 6.21], [10.472, 0.589, 6.595], [8.596, 8.468, 5.937], [5.57, 9.668, 11.817], [5.811, 4.366, 8.858], [9.773, 7.464, 6.493], [3.448, 8.718, 5.449], [9.188, 4.302, 8.623], [2.554, 3.09, 14.387], [3.411, 1.947, 7.108], [8.732, 4.844, 10.07], [0.634, 7.739, 5.604], [9.823, 7.142, 16.037], [2.069, 1.305, 7.766], [5.263, 0.823, 17.036], [0.534, 8.078, 10.548], [8.55, 9.851, 11.511], [0.676, 6.62, 11.211], [8.482, 3.368, 10.735], [2.666, 6.396, 6.401], [0.243, 10.16, 8.99], [8.452, 0.876, 10.987], [2.521, 3.69, 10.437], [0.688, 6.577, 12.781], [9.349, 5.873, 6.42], [5.597, 9.674, 10.186], [4.494, 7.622, 14.013], [8.721, 8.932, 10.169], [8.902, 1.745, 8.489], [6.65, 1.902, 9.398], [9.834, 4.478, 7.134], [4.592, 5.639, 10.653], [7.268, 5.872, 17.449], [6.595, 4.912, 16.352], [1.863, 9.152, 7.289], [10.144, 7.732, 8.07], [6.03, 9.548, 5.579], [9.42, 3.087, 6.329], [0.948, 4.583, 7.283], [9.185, 1.55, 6.888], [3.348, 5.159, 8.466], [5.85, 5.857, 9.642], [7.209, 9.273, 7.914], [2.166, 7.961, 6.175], [6.006, 2.971, 13.476], [10.138, 8.705, 9.397], [6.131, 6.518, 18.47], [1.078, 0.036, 7.65], [4.611, 9.432, 7.758], [5.838, 8.989, 8.712], [5.655, 7.423, 9.101], [2.93, 4.418, 19.814], [5.892, 4.314, 20.896], [1.715, 4.289, 24.499], [3.089, 4.373, 15.2], [0.829, 9.743, 18.945], [4.154, 0.78, 24.549], [9.813, 0.832, 19.214], [8.46, 6.87, 16.952], [1.75, 2.542, 22.542], [8.056, 5.083, 18.632], [1.714, 0.789, 24.495], [6.967, 7.783, 24.5], [3.475, 9.552, 18.876], [5.592, 4.283, 23.026], [0.343, 4.286, 23.023], [8.26, 6.032, 24.123], [0.663, 4.252, 20.956], [7.132, 2.544, 20.457], [3.219, 0.875, 20.672], [10.044, 8.031, 19.073], [3.125, 7.613, 20.472], [4.157, 4.282, 24.549], [5.591, 0.781, 23.026], [9.404, 0.785, 24.551], [0.644, 0.843, 20.872], [1.752, 9.534, 22.541], [0.575, 2.633, 18.955], [9.407, 4.284, 24.549], [2.469, 9.828, 16.29], [0.62, 7.909, 20.823], [9.723, 2.537, 22.733], [0.261, 8.015, 17.08], [5.846, 7.657, 20.859], [8.258, 9.532, 24.125], [9.728, 9.537, 22.735], [4.475, 2.532, 22.736], [7.337, 9.471, 20.402], [8.465, 4.255, 20.893], [7.002, 6.034, 22.54], [9.726, 6.034, 22.73], [10.217, 0.867, 17.151], [1.847, 5.993, 20.428], [8.392, 7.557, 20.26], [9.773, 4.175, 19.407], [8.257, 2.534, 24.126], [4.476, 9.531, 22.733], [7.003, 9.528, 22.542], [6.966, 4.286, 24.496], [1.716, 7.782, 24.493], [1.647, 0.955, 17.061], [1.752, 6.03, 22.537], [4.631, 7.902, 19.123], [8.748, 9.591, 18.863], [4.477, 6.032, 22.733], [0.34, 0.787, 23.026], [5.857, 0.807, 20.847], [2.938, 1.851, 18.397], [0.291, 5.986, 19.055], [2.127, 9.624, 20.466], [2.073, 2.552, 20.322], [9.408, 7.782, 24.546], [8.343, 0.771, 20.68], [0.343, 7.783, 23.021], [5.595, 7.781, 23.026], [3.007, 6.031, 24.122], [3.006, 2.533, 24.124], [4.156, 7.781, 24.55], [7.106, 5.889, 20.449], [3.008, 9.53, 24.124], [7.0, 2.532, 22.543], [6.963, 0.782, 24.496], [4.7, 0.766, 19.046], [3.401, 6.866, 17.767], [1.325, 3.714, 13.487], [5.122, 6.201, 13.671], [7.009, 2.278, 16.922], [4.007, 4.537, 17.511], [4.419, 0.073, 15.152], [5.123, 8.46, 15.252], [1.286, 2.44, 11.589], [2.904, 7.342, 14.541], [8.618, 9.897, 14.577], [1.615, 5.7, 14.193], [5.954, 9.494, 18.979], [6.878, 5.015, 13.888], [5.872, 2.521, 18.856], [2.306, 7.899, 16.446], [8.556, 2.506, 18.869], [7.401, 5.787, 10.206]]}, "structure_after_r2SCAN": {"cell_angstrom": [10.5, 10.5, 30.0], "elements": "O O O Si O Si Si Si O O O O O O Si O Si Si O O O O O O Si O Si O O Si Si Si O Si O O O Si Si O O O O O O O O Si O O O Si O Si O O O O O O Si O Si O Si O Si O Si O Si O O O O O O O Hf O O O O O O Hf Hf Hf O Hf O Hf O O Hf O O O O O O O O O O Hf O O Hf O O O O Hf O Hf Hf O O O O Hf O Hf O O Hf O O O Hf Hf O O Hf Hf Hf Hf O Hf Hf O O Hf O O O Pb Pb Pb O Pb O Pb Sc O Pb O Sc O O", "tags": "10100011111111100111100011000101010111110011101110101110000000100111000011211211212212221111122212121121122211221111222221211221111121222221222111111111111111111", "positions_angstrom": [[4.764, 8.663, 12.662], [4.009, 0.845, 6.045], [0.392, 5.623, 15.491], [4.506, 9.771, 6.16], [3.148, 3.468, 6.513], [2.521, 4.906, 7.109], [3.111, 5.244, 10.073], [8.171, 2.018, 9.891], [5.31, 0.708, 12.192], [9.968, 5.672, 10.695], [10.122, 8.079, 14.737], [9.785, 9.91, 12.595], [2.059, 6.434, 10.207], [3.614, 2.381, 13.078], [5.113, 2.313, 12.375], [4.399, 2.02, 8.405], [7.486, 9.611, 6.352], [5.391, 2.902, 9.342], [2.601, 1.972, 15.464], [4.94, 2.958, 10.899], [7.229, 9.432, 12.28], [7.993, 0.663, 6.21], [10.472, 0.589, 6.595], [8.596, 8.468, 5.937], [5.695, 9.69, 11.795], [5.802, 4.416, 8.827], [9.773, 7.464, 6.493], [3.448, 8.718, 5.449], [9.188, 4.302, 8.623], [2.832, 3.087, 14.35], [3.411, 1.947, 7.108], [8.744, 4.87, 10.064], [0.634, 7.739, 5.604], [10.359, 7.064, 15.937], [2.069, 1.305, 7.766], [6.055, 0.614, 16.881], [0.441, 8.149, 10.623], [8.61, 9.904, 11.526], [0.732, 6.643, 11.098], [8.488, 3.402, 10.739], [2.666, 6.396, 6.401], [0.243, 10.16, 8.99], [8.449, 0.93, 11.011], [2.455, 3.922, 10.66], [0.991, 6.421, 12.626], [9.349, 5.873, 6.42], [5.648, 9.672, 10.174], [4.715, 7.56, 13.932], [8.691, 9.01, 10.147], [8.902, 1.745, 8.489], [6.669, 1.953, 9.37], [9.834, 4.478, 7.134], [4.578, 5.703, 10.66], [7.952, 5.738, 17.284], [7.206, 4.818, 16.194], [1.863, 9.152, 7.289], [10.144, 7.732, 8.07], [6.03, 9.548, 5.579], [9.42, 3.087, 6.329], [0.948, 4.583, 7.283], [9.185, 1.55, 6.888], [3.348, 5.159, 8.466], [5.849, 5.878, 9.652], [7.209, 9.273, 7.914], [2.166, 7.961, 6.175], [6.167, 2.998, 13.347], [10.105, 8.724, 9.398], [6.844, 6.26, 18.398], [1.078, 0.036, 7.65], [4.611, 9.432, 7.758], [5.838, 8.989, 8.712], [5.655, 7.423, 9.101], [3.705, 4.202, 19.64], [6.684, 4.098, 20.744], [2.519, 4.072, 24.338], [3.423, 4.419, 15.026], [1.567, 9.578, 18.763], [4.958, 0.563, 24.388], [10.493, 0.604, 19.109], [8.921, 6.949, 16.777], [2.554, 2.326, 22.382], [8.886, 4.936, 18.351], [2.518, 0.572, 24.335], [7.77, 7.567, 24.339], [4.203, 9.294, 18.655], [6.395, 4.066, 22.865], [1.147, 4.069, 22.863], [9.063, 5.815, 23.963], [1.436, 3.999, 20.77], [7.87, 2.339, 20.304], [3.991, 0.625, 20.525], [10.816, 7.811, 18.934], [3.896, 7.403, 20.363], [4.96, 4.065, 24.389], [6.395, 0.564, 22.866], [10.208, 0.568, 24.391], [1.411, 0.647, 20.708], [2.556, 9.317, 22.381], [1.345, 2.373, 18.727], [10.211, 4.067, 24.389], [3.024, 9.891, 16.152], [1.406, 7.717, 20.656], [10.526, 2.32, 22.573], [1.0, 7.679, 16.967], [6.638, 7.466, 20.722], [9.062, 9.315, 23.964], [10.532, 9.32, 22.575], [5.278, 2.315, 22.576], [8.07, 9.234, 20.253], [9.245, 4.083, 20.678], [7.805, 5.818, 22.38], [10.53, 5.818, 22.57], [10.744, 0.669, 17.008], [2.632, 5.758, 20.267], [9.172, 7.318, 20.116], [10.543, 3.969, 19.202], [9.06, 2.317, 23.966], [5.28, 9.314, 22.573], [7.806, 9.312, 22.382], [7.77, 4.069, 24.336], [2.52, 7.566, 24.332], [2.185, 0.916, 17.045], [2.556, 5.814, 22.377], [5.377, 7.668, 19.015], [9.49, 9.355, 18.755], [5.28, 5.815, 22.573], [1.144, 0.571, 22.866], [6.618, 0.58, 20.682], [3.704, 1.626, 18.286], [1.074, 5.768, 18.926], [2.883, 9.413, 20.288], [2.849, 2.323, 20.152], [10.212, 7.565, 24.385], [9.082, 0.552, 20.558], [1.147, 7.566, 22.861], [6.398, 7.564, 22.866], [3.811, 5.814, 23.961], [3.81, 2.316, 23.964], [4.96, 7.564, 24.389], [7.898, 5.68, 20.284], [3.811, 9.314, 23.963], [7.804, 2.315, 22.383], [7.767, 0.566, 24.336], [5.454, 0.538, 18.876], [4.134, 6.64, 17.667], [1.475, 3.58, 13.586], [5.579, 6.278, 13.597], [7.743, 2.17, 16.788], [4.638, 4.428, 17.237], [4.944, 0.111, 15.074], [5.133, 8.345, 15.315], [1.423, 2.396, 11.651], [3.164, 7.187, 14.432], [9.311, 9.997, 14.71], [1.807, 5.612, 14.139], [6.693, 9.26, 18.824], [7.254, 4.939, 13.707], [6.606, 2.302, 18.719], [3.227, 7.958, 16.357], [9.29, 2.309, 18.747], [7.397, 5.791, 10.218]]}, "run_times": ["melt and quench of 2 cells with the learned potential PET-MAD, 64 runs (161 atoms): 2,574 to 8,389 s each on 4 vCPUs (AMD EPYC, Intel Xeon).", "r²SCAN relaxation, 128 runs (161 atoms): 114 to 1,259 s each on 16 vCPUs (AMD EPYC, Intel Xeon).", "HSE06 single point, 4 runs (161 atoms): 429 to 962 s each on 16 vCPUs (AMD EPYC, Intel Xeon)."]}